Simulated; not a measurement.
{"material": "amorphous Zn₅₄In₃₁Al₁₅ oxide", "nominal_atomic_percent": {"Al": 6.73, "In": 13.9, "O": 55.16, "Zn": 24.22}, "how_its_cells_were_made": "The learned potential PET-MAD-S 1.6 cooled 6 melts of about 99 atoms (starting temperature 2800 to 3600 K) at 62 to 240 K/ps, with its pressure corrected to DFT's, to 45% of their starting temperature, and then to 300 K in a few ps. VASP, in r²SCAN+rVV10 without spin, then relaxed each glass's atoms and volume at 0 K. Springs kept the hot anions from pairing. So fast a quench leaves more disorder than a real glass has, and the composition may really crystallise or unmix.", "cell": "Number 1 of 6. One cell's values scatter about the glass's.", "atoms_in_the_cell": {"Al": 6, "In": 14, "O": 54, "Zn": 24}, "structure": {"method": "A learned potential's quench, last relaxed in r²SCAN+rVV10 by our DFT code.", "cubic_cell_side_angstrom": 10.752, "positions_angstrom": {"Al": [[10.28, 0.77, 4.95], [5.13, 5.83, 7.7], [7.28, 2.12, 8.96], [7.52, 8.23, 8.32], [7.78, 2.68, 4.18], [8.79, 8.73, 5.36]], "In": [[3.38, 7.25, 2.86], [6.32, 7.96, 2.97], [2.38, 4.34, 2.96], [9.67, 3.7, 10.49], [4.74, 1.27, 4.48], [1.23, 4.06, 8.43], [9.15, 7.25, 1.21], [4.04, 2.5, 7.65], [5.19, 4.48, 4.96], [3.75, 4.04, 0.07], [5.21, 7.3, 10.33], [4.45, 8.93, 6.08], [6.78, 4.95, 1.86], [10.54, 8.7, 9.11]], "O": [[10.07, 2.07, 1.0], [7.04, 6.94, 1.14], [7.55, 1.64, 2.82], [4.16, 4.43, 6.85], [4.28, 0.12, 10.74], [7.5, 1.27, 10.47], [0.98, 1.0, 3.9], [9.75, 10.54, 9.43], [1.58, 10.64, 0.39], [10.32, 7.94, 5.69], [2.93, 5.64, 1.39], [4.65, 8.11, 1.42], [6.73, 9.82, 2.1], [0.63, 4.92, 10.22], [9.16, 10.25, 4.52], [5.76, 10.49, 5.41], [3.78, 0.37, 2.86], [6.22, 7.08, 8.46], [8.79, 4.96, 1.12], [9.34, 9.47, 1.45], [9.08, 7.36, 8.54], [6.93, 9.29, 9.62], [0.18, 7.73, 0.16], [0.44, 3.76, 3.52], [4.71, 5.36, 9.47], [5.63, 1.74, 8.58], [2.85, 3.0, 9.23], [1.36, 3.72, 6.33], [8.06, 1.46, 7.53], [1.34, 6.12, 7.65], [9.29, 5.11, 6.3], [9.3, 2.24, 4.95], [3.58, 3.19, 4.24], [7.94, 4.4, 3.7], [7.86, 9.12, 6.83], [6.51, 5.38, 6.47], [2.47, 9.3, 5.47], [2.22, 6.07, 4.25], [3.3, 1.23, 6.21], [3.06, 7.67, 10.0], [10.65, 2.5, 8.99], [5.4, 5.71, 3.3], [4.2, 9.67, 8.07], [2.4, 2.87, 1.42], [7.91, 3.75, 9.2], [6.24, 2.65, 5.05], [3.98, 6.95, 6.86], [1.66, 8.58, 2.81], [1.56, 9.27, 8.35], [7.8, 7.65, 4.4], [10.14, 6.66, 2.91], [5.52, 3.49, 1.11], [4.66, 8.24, 4.14], [0.31, 0.67, 6.49]], "Zn": [[2.64, 7.61, 8.1], [7.93, 4.68, 7.6], [4.94, 10.06, 1.6], [1.68, 6.46, 0.03], [2.91, 9.68, 9.84], [8.22, 10.24, 10.75], [2.32, 10.15, 3.78], [1.99, 2.26, 5.22], [2.51, 5.57, 6.12], [9.77, 4.81, 2.82], [1.96, 10.46, 6.87], [10.41, 3.79, 5.42], [7.1, 0.21, 6.58], [8.32, 10.59, 2.78], [3.0, 1.1, 1.1], [5.49, 10.59, 9.18], [0.57, 9.3, 1.39], [9.87, 1.07, 7.9], [10.31, 6.61, 7.07], [0.23, 1.04, 10.39], [6.61, 1.93, 1.21], [7.94, 5.89, 5.05], [0.57, 2.13, 2.35], [0.64, 7.48, 4.15]]}}, "density": {"method": "The volume that VASP's r²SCAN+rVV10 gave after the learned potential's quench.", "known_error": "It was 4% from the measured density (root mean square) in 45 oxide glasses and dense films.", "g_per_cm3": 5.61}, "thermal_conductivity": {"method": "Calculated by the harmonic theory of Allen and Feldman, in r²SCAN+rVV10 without spin, by our plane-wave PAW DFT code. That relaxed the cell's atoms again at its volume, to 0.003 eV/Å, and found its force constants by perturbation theory, at 500 eV and Γ. They were interpolated to 4×4×4 wavevectors, with the long-ranged forces of the Born charges. A mode's diffusivity sums its couplings to the others by the heat flux, and we gave that sum's delta function a Gaussian's standard deviation of 1 meV, which is four spacings of the lower half of the modes. The modes have Bose–Einstein statistics, and the structure is frozen at every temperature. Anharmonicity, the long free paths of sound waves, any electrons' heat and a film's interfaces are left out.", "known_error": "It usually reads low, and it failed its check on films. For about 55 bulk oxide glasses at room temperature, it gave a median 0.8 of the measured value, and 0.65 to 1.1 for eight in ten. About a quarter of those were measured as diffusivities, which we multiplied by our own heat capacities. For 19 oxide and nitride films the median was 0.8 too, but that range was 0.5 to 1.6, and it predicted the changes between one laboratory's films no better than assuming none. In–Zn and In–Ga–Zn oxides read 0.45 to 0.75, and no oxide of Hf or Zr could be checked. Other temperatures are nearly unchecked, and the cold values can be much lower still, as Si₃N₄'s was at 100 K.", "cautions": ["Some of these results are doubtful; see the notes after them."], "at_300_k_w_per_m_k": 0.731, "along_x_y_and_z_at_300_k_w_per_m_k": [0.736, 0.726, 0.73], "by_temperature_w_per_m_k": {"100 K": 0.449, "150 K": 0.565, "200 K": 0.642, "250 K": 0.695, "300 K": 0.731, "400 K": 0.774, "500 K": 0.798, "600 K": 0.812}, "notes_on_the_results": {"cautions": ["In this cell, some interpolated modes away from Γ are imaginary, and are left out."]}}, "dielectric_response": {"method": "Perturbation theory in r²SCAN+rVV10 by our DFT code, on a shifted 2×2×2 mesh, with the ions' part from the harmonic modes at Γ. One soft mode can dominate that part in a cell.", "known_error": "These weren't themselves checked against measurements. In 356 oxide cells both constants were a median 2% above those of a method in VASP, whose static constant erred by about 25% against measured oxides. That one was 1.6 to 1.8 times too high for five of nine films with much La or Zr, and only 0.4 to 0.6 of the four highest measured constants, those of Nb₂O₅, SrTa₂O₆, LaLuO₃ and a bismuth borate.", "electronic_dielectric_constant": 4.14, "static_dielectric_constant": 13.5, "mean_born_charges_e": {"Al": 2.72, "In": 3.11, "O": -2.03, "Zn": 2.08}}, "notes_on_the_results": {"remarks": ["1 of the 6 melts showed Bragg peaks at first, and ended amorphous only when cooled again, faster."]}, "run_times": ["r²SCAN+rVV10 relaxation, perturbation theory with a field and Allen–Feldman sums in our DFT code (98 atoms): 704 s on 16 vCPUs (AMD EPYC)."]}